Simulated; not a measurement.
{"formula": "Ge2OF2", "space_group": "C2/m", "property": "band gap under pressure", "method": {"name": "r²SCAN+rVV10, from cells of slightly less and more volume with the shape and atoms relaxed, at 0 K", "program": "dft", "known_error": "In our tests of r²SCAN on nine mostly stiff crystals without moments, the gap's dE/d ln V was on average 1.0 eV from the measured one and its dE/dP 7 meV per GPa, though a soft crystal's error per GPa can be many times that."}, "notes": ["Its molecules, chains or layers are only weakly bound to one another, so the modulus, and any slope per GPa, is rough.", "The remaining notes are on the crystal's structure and ground state.", "The gap in r²SCAN+rVV10 is typically 20 to 30% too narrow, by our tests."], "caution": "Some of these results are doubtful; see the notes after them.", "structure": {"cell": {"a": 8.697, "b": 7.783, "c": 4.743, "beta": 100.43}, "sites": [["Ge", "4g", 0, 0.1899, 0], ["Ge", "4i", 0.2772, 0, 0.5178], ["O", "4i", 0.1092, 0, 0.2015], ["F", "8j", 0.1729, 0.1713, 0.7011]], "relaxed_in": "r²SCAN+rVV10", "starting_structure": "a calculated one from the Alexandria database"}, "values": {"gap_slope_with_pressure_meV_per_GPa": -187, "gap_slope_with_log_volume_eV": 3.47, "least_direct_gap_slope_with_log_volume_eV": 1.89, "hydrostatic_bulk_modulus_GPa": 18.6}, "ground_state": {"method": "r²SCAN+rVV10", "program": "dft", "energy_above_hull_meV_per_atom": 71, "band_gap_eV": 3.5, "magnetic_order": "none"}, "notes_on_the_results": {"notes": ["With 2% less and more volume (steps of 0.02 in ln V), and the shape and atoms relaxed, the pressure changes by +0.40 and −0.34 GPa, which is a bulk modulus of 18.6 GPa. Each 1% of volume changes a by 0.42%, b by 0.54% and c by 0.00%, and the angles too.", "The r²SCAN+rVV10 gap changes by −71 meV when squeezed and by +68 meV when stretched, so dE/d ln V is 3.47 eV and dE/dP is −186.7 meV per GPa.", "The least direct gap changes by −38 meV when squeezed and by +37 meV when stretched, so its dE/d ln V is 1.89 eV and its dE/dP is −101.7 meV per GPa.", "Its elastic constants didn't settle whether the structure is mechanically stable, and these results are for it with its symmetry kept."]}, "run_times": {"this_property": ["r²SCAN+rVV10 relaxation in a fixed cell, 7 runs (10 atoms, 256 k-points): from 8 s (1 step) to 19 s (6 steps) on 16 vCPUs (AMD EPYC), summing to 94 s.", "r²SCAN+rVV10 single point with band energies, 3 runs (10 atoms, 60 k-points, bands at 72 k-points): 12 to 13 s each on 4 vCPUs (AMD EPYC), summing to 37 s.", "Together these used 28 vCPU-minutes."]}}